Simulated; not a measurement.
{"formula": "MgPt4ZnGa2", "space_group": "R-3m", "property": "plasma frequency and Fermi velocity", "method": {"name": "r²SCAN", "program": "The DFT code and BoltzTraP2 26.3.1", "known_error": "In our tests on 28 metals, its plasma frequencies missed the measured ones by 13% in the median and were mostly too high, most of all in the magnets Fe and FeSn, at 1.7 and 2.6 times the measured."}, "notes": ["BoltzTraP2 interpolated the bands from 3818 irreducible k-points. The sums over the Fermi surface are at 300 K, without spin–orbit coupling. The plasma frequency is Drude's, unscreened. All electrons are taken to have one mean free path λ, which isn't calculated. Correlations that make electrons heavier are left out."], "structure": {"cell": {"a": 4.368, "c": 21.417}, "sites": [["Mg", "3a", 0, 0, 0], ["Pt", "6c", 0, 0, 0.1281], ["Pt", "6c", 0, 0, 0.3803], ["Zn", "3b", 0, 0, 0.5], ["Ga", "6c", 0, 0, 0.2532]], "relaxed_in": "r²SCAN", "starting_structure": "a calculated one from the Alexandria database"}, "values": {"plasma_frequency_eV": 6.89, "rms_fermi_velocity_1e5_m_per_s": 8.08, "resistivity_times_mean_free_path_1e-16_ohm_m2": 8.94, "lowest_plasma_frequency_eV": 5.82, "highest_plasma_frequency_eV": 7.36, "resistivity_times_mean_free_path_along_best_axis_1e-16_ohm_m2": 8.05, "resistivity_times_mean_free_path_along_worst_axis_1e-16_ohm_m2": 11.5}, "ground_state": {"method": "r²SCAN", "program": "dft", "energy_above_hull_meV_per_atom": 86, "magnetic_order": "none"}, "notes_on_the_results": {"notes": ["The plasma frequency is 7.36 eV in the ab plane and 5.82 along c, with a root mean square of 6.89. On their own k-mesh, these sums have 0.41 states per eV and atom at the Fermi level.", "The resistivity times λ is 8.05 × 10⁻¹⁶ Ω m² in the ab plane and 11.5 along c, with a harmonic mean of 8.94."]}, "run_times": {"this_property": ["r²SCAN single point with band energies, 2 runs (8 atoms, 392 k-points): 13 s (bands at 88 k-points) and 17 s (bands at 169 k-points) on 4 vCPUs (AMD EPYC).", "r²SCAN single point with band energies, 9 runs (8 atoms, 392 k-points): from 8 s (bands at 512 k-points) to 46 s (bands at 1,272 k-points) on 16 vCPUs, summing to 2.7 min.", "BoltzTraP2, band interpolation and Boltzmann transport, 4 runs (8 atoms, 5 bands): from 10 s (88 irreducible k-points) to 20 s (1,248 irreducible k-points) on 4 vCPUs (AMD EPYC), summing to 54 s.", "BoltzTraP2, band interpolation and Boltzmann transport (8 atoms, 5 bands, 3,818 irreducible k-points): 60 s on 32 vCPUs (Intel Xeon).", "Together these used 80 vCPU-minutes."]}}